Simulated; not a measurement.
{"molecule": "IrF2Cl", "what": "How chlorodifluoroiridium ionises, takes up an electron and breaks into ions, in the gas", "formula": "ClF2Ir", "about": "Each species is calculated as one molecule in vacuum, in its lowest form found. Molecules are chosen to fill series, and some have never been made.", "series": ["The ions of MF2Cl, in the gas", "The ions of IrClX2, in the gas", "The ions of IrF2X, in the gas", "The ions of IrFₙCl, in the gas", "The ions of IrF₃₋ₙClₙ, in the gas", "The ions of IrF2Clₙ, in the gas", "Ions by the loss of F from MF2Cl, in the gas", "Ions by the loss of X from IrClX2, in the gas", "Ions by the loss of F from IrF2X, in the gas", "Ions by the loss of F from IrFₙCl, in the gas", "Ions by the loss of F from IrF₃₋ₙClₙ, in the gas", "Ions by the loss of F from IrF2Clₙ, in the gas", "Ions by the loss of Cl from MF2Cl, in the gas", "Ions by the loss of Cl from IrClX2, in the gas", "Ions by the loss of X from IrF2X, in the gas", "Ions by the loss of Cl from IrFₙCl, in the gas", "Ions by the loss of Cl from IrF₃₋ₙClₙ, in the gas"], "method": {"program": "PySCF 2.15.1, with density fitting. Our own code converges most of its orbitals, by direct minimisation, moves the atoms, and does some of its sums in a faster order.", "structures": "Relaxed in ωB97X-D3(BJ) and def2-TZVP (def2-SVP on C and H past 12 atoms), with core potentials beyond Kr, and with diffuse s and p functions for an anion. Differences of its forces gave the harmonic vibrations. Hirshfeld's charges and spins rest on spherical, spin-restricted Hartree–Fock atoms in their ground configurations, with fractional fillings.", "search": "A neutral's shapes, conformers and spins were searched with the learned potential OrbMol-v2, and then with DFT. Each ion was relaxed in its likely spins, first in def2-SVP, from the neutral's structure, from forms that the potential proposed and, with up to 8 atoms, from stretched and bent ones. It's the lowest form that any start reached, even if its bonds changed. Other isomers weren't searched for, and may lie lower.", "energies": "Differences of single points on those structures, with all electrons and scalar relativity (X2C), in x2c-TZVPPall with diffuse s, p and d functions (on H, x2c-TZVPall with a diffuse s). Each electronic state is the lowest found in ωB97X-D3(BJ), and the other methods start from it. Open shells are unrestricted, and so is a singlet where that was found to lower it. The main method is ωB97M-V, whose VV10 term is added after convergence, and B2GP-PLYP is a double hybrid. Each species has the spin that is lowest in ωB97M-V, unless all three other functionals put another lower. PBE0, and r²SCAN more so, tend to spread a hole or an extra electron too widely, which makes such ions too stable. An anion counts only if it holds its electron, in ωB97M-V and at its own structure, since the energy of one that doesn't depends on the basis.", "CCSD(T)": "On BHandHLYP's determinant of the same state, in x2c-QZVPPall with diffuse s to f functions (on H, x2c-TZVPPall with diffuse s and p). The empty orbitals are cut to the natural ones with fillings over about 10⁻⁴, and MP2 adds the rest. The valence is correlated, with the outer core of groups 1 to 12 and the filled d shell of groups 13 and 14. It isn't extrapolated to a complete basis.", "shared_terms": "Every method's value includes the same spin–orbit shift, from two-component X2C with Boettger's screening, in a split-valence basis, with 30% exact and 70% non-collinear Slater exchange, whose spin part is scaled where a transition metal's spin would otherwise change. In tests that scaling itself lowered a state by up to 0.14 eV (2% of an ionisation energy), and which states had it isn't recorded. The shift can also miss much of a degenerate level's lowering, which matters most in small radicals of heavy metals. Adiabatic values and thresholds are for 0 K, with the same unscaled zero-point energies. Vertical ones have none. An affinity is positive where the anion lies below the neutral.", "neutrals_whose_search_was_refined_in_PBE0-D3(BJ)_in_dft": ["IrF2"]}, "checks_against_measurements": ["On 24 measured vertical ionisation energies of transition metals' compounds (d⁰ and d¹⁰ halides and oxides, metallocenes and two carbonyls), ωB97M-V is off by a mean of 0.22 eV (2.3%), which passes the limit of 5% that was set beforehand, as do its trends. It had no case like this one, so this counts as unchecked.", "On 23 measured adiabatic ionisation energies of transition metals' compounds (small oxides, carbonyls, Cp compounds and three monofluorides), ωB97M-V is off by a mean of 0.22 eV (2.9%), which passes the limit of 5% that was set beforehand, as do its trends. It had no case like this one, so this counts as unchecked.", "On 36 measured adiabatic electron affinities of transition metals' compounds (mostly oxides and carbonyls, with only two halides), ωB97M-V is off by a mean of 0.20 eV (9.8%), which passes the limit of 12% that was set beforehand, as do its trends. It had no case like this one, so this counts as unchecked.", "On 14 measured vertical detachment energies (two thirds of them of metal halides' closed-shell anions), ωB97M-V is off by a mean of 0.13 eV (2.7%), but that is too few to judge. It gave no value for 1 more. Its mean signed error is -2.0%, and its largest is 0.22 eV. Its differences between related molecules are 17% off, and 5 of the 5 that are clearly not zero have the right sign. The other methods' mean errors are PBE0-D3(BJ) 11.1% on 14, r²SCAN-D4 15.0% on 14, B2GP-PLYP-D3(BJ) 5.4% on 14, CCSD(T) 1.2% on 14.", "On 16 measured thresholds of dissociative ionisation (of halomethanes, three hydrides and three carbonyls), ωB97M-V is off by a mean of 0.25 eV (2.1%), which passes the limit of 3% that was set beforehand, as do its trends. It had no case like this one, so this counts as unchecked.", "Vertical affinities and the other thresholds have no check of their own."], "check_of_the_search": "120 of these molecules, of up to 25 atoms, were drawn at random and calculated again from other starts, with twice the search. Of 63 main-group ones, 59 kept their ionisation energies and adiabatic affinity within 0.05 eV (about 0.5% of an ionisation energy), and in 1 a value changed by over 0.2 eV or only one search found the ion. Of 57 with a transition metal, 54 kept their ionisation energies and adiabatic affinity within 0.05 eV (about 0.5% of an ionisation energy), and in none a value changed by over 0.2 eV or only one search found the ion.", "check_in_a_second_code": "Psi4 1.11 repeated ωB97M-V's single points for 56 small molecules drawn at random, from its own first guess and with no search for the electronic state. Of 99 adiabatic ionisation energies and affinities, 88 agree within 0.02 eV (about 0.2% of an ionisation energy, or 1% of an affinity), and 9 differ by over 0.1 eV. In 8 of those Psi4's total energies are the higher, as they would be if it stopped in a higher state. The median difference is 0.3 meV. ", "doubts": ["Some of these results are doubtful; see the notes after them."], "ionisation": {"vertical_ionisation_energy": {"eV": {"ωB97M-V": 10.62, "PBE0-D3(BJ)": 10.42, "r²SCAN-D4": 10.14, "B2GP-PLYP-D3(BJ)": 10.41, "CCSD(T)": 10.52}, "agreement": "They agree on its sign, and span 0.48 eV (5% of ωB97M-V's).", "of_which_eV": {"spin–orbit": 0.03}}, "adiabatic_ionisation_energy": {"eV": {"ωB97M-V": 10.5, "PBE0-D3(BJ)": 10.3, "r²SCAN-D4": 10.06, "B2GP-PLYP-D3(BJ)": 10.32, "CCSD(T)": 10.45}, "agreement": "They agree on its sign, and span 0.44 eV (4% of ωB97M-V's).", "of_which_eV": {"zero-point": 0.01, "spin–orbit": 0.04}}, "the_ion's_relaxation_from_the_neutral's_structure_in_ωB97M-V_eV": -0.13, "the_orbital_that_is_emptied_in_ωB97M-V": {"percent_on": {"Ir 5d": 62, "Cl 3p": 36}, "rms_radius_Å": 1.5, "without_that_electron_it_is_a": "quartet"}}, "attachment": {"vertical_electron_affinity": {"eV": {"ωB97M-V": 2.83, "PBE0-D3(BJ)": 2.68, "r²SCAN-D4": 2.5, "B2GP-PLYP-D3(BJ)": 2.78, "CCSD(T)": 2.81}, "agreement": "They agree on its sign, and span 0.33 eV (12% of ωB97M-V's).", "of_which_eV": {"spin–orbit": 0.16}}, "adiabatic_electron_affinity": {"eV": {"ωB97M-V": 3.2, "PBE0-D3(BJ)": 2.98, "r²SCAN-D4": 2.83, "B2GP-PLYP-D3(BJ)": 3.11, "CCSD(T)": 3.16}, "agreement": "They agree on its sign, and span 0.37 eV (12% of ωB97M-V's).", "of_which_eV": {"zero-point": 0.02, "spin–orbit": 0.13}}, "anion's_vertical_detachment_energy": {"eV": {"ωB97M-V": 3.46, "PBE0-D3(BJ)": 3.27, "r²SCAN-D4": 3.07, "B2GP-PLYP-D3(BJ)": 3.37, "CCSD(T)": 3.39}, "agreement": "They agree on its sign, and span 0.39 eV (11% of ωB97M-V's).", "of_which_eV": {"spin–orbit": 0.01}}, "the_ion's_relaxation_from_the_neutral's_structure_in_ωB97M-V_eV": -0.37, "the_extra_electron's_orbital_in_the_relaxed_anion_in_ωB97M-V": {"percent_on": {"Ir 5d": 74, "F 2p": 15, "Cl 3p": 10}, "rms_radius_Å": 1.4, "without_that_electron_it_is_a": "triplet"}}, "breaking": {"a_threshold_is": "The least energy that an electron has to bring, for two parts at rest in their lowest forms. An ion can appear later than that, since no barrier or rate of breaking is calculated, and attachment happens only at the molecule's resonances, which aren't calculated either. A negative threshold means that the step gives out energy. To break a bond into neutrals or an ion pair, an electron usually has to excite the molecule first, which can take several eV more than the energy given. Only the breaks that are listed were calculated, and another, such as one within a ligand or the loss of H2 or HX, may need less.", "breaks": [{"parts": [{"species": "IrFCl", "name": "chlorofluoroiridium", "spins": {"IrFCl": "quartet", "IrFCl⁺": "quintet", "IrFCl⁻": "triplet"}, "in_ωB97M-V_eV": {"adiabatic ionisation energy": 10.28, "adiabatic electron affinity": 2.77}}, {"species": "F", "name": "fluorine atom", "spins": {"F": "doublet", "F⁺": "triplet", "F⁻": "singlet"}, "in_ωB97M-V_eV": {"adiabatic ionisation energy": 17.43, "adiabatic electron affinity": 3.34}}], "thresholds": [{"bond dissociation energy at 0 K": "IrF2Cl → IrFCl + F", "eV": {"ωB97M-V": 3.26, "PBE0-D3(BJ)": 3.33, "r²SCAN-D4": 3.55, "B2GP-PLYP-D3(BJ)": 3.27, "CCSD(T)": 3.25}, "agreement": "They agree on its sign, and span 0.30 eV (9% of ωB97M-V's).", "of_which_eV": {"zero-point": -0.07, "spin–orbit": -0.14}}, {"dissociative ionisation": "e⁻ + IrF2Cl → IrFCl⁺ + F + 2 e⁻", "eV": {"ωB97M-V": 13.54, "PBE0-D3(BJ)": 13.34, "r²SCAN-D4": 13.52, "B2GP-PLYP-D3(BJ)": 13.43, "CCSD(T)": 13.46}, "agreement": "They agree on its sign, and span 0.20 eV (1% of ωB97M-V's).", "of_which_eV": {"zero-point": -0.06, "spin–orbit": -0.14}, "dissociation_energy_of_IrF2Cl⁺_into_these_in_ωB97M-V_eV": 3.04}, {"dissociative ionisation": "e⁻ + IrF2Cl → IrFCl + F⁺ + 2 e⁻", "eV": {"ωB97M-V": 20.69, "PBE0-D3(BJ)": 20.76, "r²SCAN-D4": 21.07, "B2GP-PLYP-D3(BJ)": 20.64, "CCSD(T)": 20.58}, "agreement": "They agree on its sign, and span 0.49 eV (2% of ωB97M-V's).", "of_which_eV": {"zero-point": -0.07, "spin–orbit": -0.14}, "dissociation_energy_of_IrF2Cl⁺_into_these_in_ωB97M-V_eV": 10.19}, {"dissociative attachment": "e⁻ + IrF2Cl → IrFCl⁻ + F", "eV": {"ωB97M-V": 0.49, "PBE0-D3(BJ)": 0.6, "r²SCAN-D4": 0.87, "B2GP-PLYP-D3(BJ)": 0.43, "CCSD(T)": 0.39}, "agreement": "They agree on its sign, and span 0.48 eV (98% of ωB97M-V's).", "of_which_eV": {"zero-point": -0.08, "spin–orbit": 0.0}, "dissociation_energy_of_IrF2Cl⁻_into_these_in_ωB97M-V_eV": 3.69}, {"dissociative attachment": "e⁻ + IrF2Cl → IrFCl + F⁻", "eV": {"ωB97M-V": -0.08, "PBE0-D3(BJ)": 0.11, "r²SCAN-D4": 0.26, "B2GP-PLYP-D3(BJ)": -0.08, "CCSD(T)": -0.09}, "agreement": "They disagree on its sign, and span 0.35 eV (438% of ωB97M-V's).", "of_which_eV": {"zero-point": -0.07, "spin–orbit": -0.14}, "dissociation_energy_of_IrF2Cl⁻_into_these_in_ωB97M-V_eV": 3.12}, {"ion pair": "e⁻ + IrF2Cl → IrFCl⁺ + F⁻ + e⁻", "eV": {"ωB97M-V": 10.21, "PBE0-D3(BJ)": 10.12, "r²SCAN-D4": 10.23, "B2GP-PLYP-D3(BJ)": 10.07, "CCSD(T)": 10.12}, "agreement": "They agree on its sign, and span 0.16 eV (2% of ωB97M-V's).", "of_which_eV": {"zero-point": -0.06, "spin–orbit": -0.14}}]}, {"parts": [{"species": "IrF2", "name": "iridium difluoride", "spins": {"IrF2": "quartet", "IrF2⁺": "quintet", "IrF2⁻": "triplet"}, "in_ωB97M-V_eV": {"adiabatic ionisation energy": 10.7, "adiabatic electron affinity": 2.5}}, {"species": "Cl", "name": "chlorine atom", "spins": {"Cl": "doublet", "Cl⁺": "triplet", "Cl⁻": "singlet"}, "in_ωB97M-V_eV": {"adiabatic ionisation energy": 12.99, "adiabatic electron affinity": 3.59}}], "thresholds": [{"bond dissociation energy at 0 K": "IrF2Cl → IrF2 + Cl", "eV": {"ωB97M-V": 2.4, "PBE0-D3(BJ)": 2.61, "r²SCAN-D4": 3.05, "B2GP-PLYP-D3(BJ)": 2.51, "CCSD(T)": 2.49}, "agreement": "They agree on its sign, and span 0.65 eV (27% of ωB97M-V's).", "of_which_eV": {"zero-point": -0.04, "spin–orbit": -0.24}}, {"dissociative ionisation": "e⁻ + IrF2Cl → IrF2⁺ + Cl + 2 e⁻", "eV": {"ωB97M-V": 13.1, "PBE0-D3(BJ)": 13.06, "r²SCAN-D4": 13.15, "B2GP-PLYP-D3(BJ)": 13.07, "CCSD(T)": 13.02}, "agreement": "They agree on its sign, and span 0.13 eV (1% of ωB97M-V's).", "of_which_eV": {"zero-point": -0.03, "spin–orbit": -0.19}, "dissociation_energy_of_IrF2Cl⁺_into_these_in_ωB97M-V_eV": 2.6}, {"dissociative ionisation": "e⁻ + IrF2Cl → IrF2 + Cl⁺ + 2 e⁻", "eV": {"ωB97M-V": 15.38, "PBE0-D3(BJ)": 15.58, "r²SCAN-D4": 16.07, "B2GP-PLYP-D3(BJ)": 15.39, "CCSD(T)": 15.4}, "agreement": "They agree on its sign, and span 0.69 eV (4% of ωB97M-V's).", "of_which_eV": {"zero-point": -0.04, "spin–orbit": -0.21}, "dissociation_energy_of_IrF2Cl⁺_into_these_in_ωB97M-V_eV": 4.88}, {"dissociative attachment": "e⁻ + IrF2Cl → IrF2⁻ + Cl", "eV": {"ωB97M-V": -0.1, "PBE0-D3(BJ)": 0.06, "r²SCAN-D4": 0.24, "B2GP-PLYP-D3(BJ)": -0.22, "CCSD(T)": -0.29}, "agreement": "They disagree on its sign, and span 0.53 eV (530% of ωB97M-V's).", "of_which_eV": {"zero-point": -0.05, "spin–orbit": 0.05}, "dissociation_energy_of_IrF2Cl⁻_into_these_in_ωB97M-V_eV": 3.1}, {"dissociative attachment": "e⁻ + IrF2Cl → IrF2 + Cl⁻", "eV": {"ωB97M-V": -1.19, "PBE0-D3(BJ)": -0.91, "r²SCAN-D4": -0.53, "B2GP-PLYP-D3(BJ)": -1.0, "CCSD(T)": -1.03}, "agreement": "They agree on its sign, and span 0.66 eV (55% of ωB97M-V's).", "of_which_eV": {"zero-point": -0.04, "spin–orbit": -0.2}, "dissociation_energy_of_IrF2Cl⁻_into_these_in_ωB97M-V_eV": 2.01}, {"ion pair": "e⁻ + IrF2Cl → IrF2⁺ + Cl⁻ + e⁻", "eV": {"ωB97M-V": 9.51, "PBE0-D3(BJ)": 9.54, "r²SCAN-D4": 9.58, "B2GP-PLYP-D3(BJ)": 9.56, "CCSD(T)": 9.5}, "agreement": "They agree on its sign, and span 0.08 eV (1% of ωB97M-V's).", "of_which_eV": {"zero-point": -0.03, "spin–orbit": -0.15}}]}], "notes": ["In ωB97M-V the lowest dissociative ionisation here is e⁻ + IrF2Cl → IrF2⁺ + Cl + 2 e⁻, at 13.10 eV. It's the lowest in the other methods too.", "In ωB97M-V the lowest dissociative attachment here is e⁻ + IrF2Cl → IrF2 + Cl⁻, at -1.19 eV. It's the lowest in the other methods too."]}, "structures": [{"species": "IrF2Cl", "spin": "triplet", "⟨S²⟩_in_ωB97M-V": 2.01, "spins_relaxed": ["singlet", "triplet", "quintet"], "electronic_energies_of_other_low_spins_over_this_one_eV": {"singlet": {"ωB97M-V": 0.34, "PBE0-D3(BJ)": 0.33, "r²SCAN-D4": 0.32, "B2GP-PLYP-D3(BJ)": 0.36, "note": "This is a mixture of spins (⟨S²⟩ is 1.00 in ωB97M-V), so the pure singlet's gap may differ much. It's probably about twice as large."}}, "starts_relaxed": {"by the learned potential": 54, "by DFT": 17}, "in_ωB97X-D3(BJ)": {"parts": [{"part": "Ir", "count": 1, "Hirshfeld_charge_e": 0.47, "Hirshfeld_spin": 1.49}, {"part": "F", "count": 2, "distances_Å": {"Ir–F": 1.839}, "Hirshfeld_charge_e": -0.19, "Hirshfeld_spin": 0.2}, {"part": "Cl", "count": 1, "distances_Å": {"Ir–Cl": 2.183}, "Hirshfeld_charge_e": -0.08, "Hirshfeld_spin": 0.11}], "angles_degrees": {"Cl–Ir–F": [99], "F–Ir–F": [163]}, "zero_point_energy_eV": 0.147, "harmonic_wavenumbers_cm⁻¹": "138 198 203 423 701 702", "atoms_Å": "Ir 0.000 0.000 0.000; F -0.526 -0.782 -1.579; F 0.041 0.592 1.740; Cl 1.942 0.759 -0.647"}}, {"species": "IrF2Cl⁺", "spin": "quartet", "⟨S²⟩_in_ωB97M-V": 3.76, "spins_relaxed": ["doublet", "quartet", "sextet"], "electronic_energies_of_other_low_spins_over_this_one_eV": {"doublet": {"ωB97M-V": 0.07, "PBE0-D3(BJ)": 0.12, "r²SCAN-D4": 0.14, "B2GP-PLYP-D3(BJ)": 0.05}}, "starts_relaxed": {"by the learned potential": 44, "by DFT": 18}, "in_ωB97X-D3(BJ)": {"parts": [{"part": "Ir", "count": 1, "Hirshfeld_charge_e": 0.86, "Hirshfeld_spin": 1.95}, {"part": "F", "count": 2, "distances_Å": {"Ir–F": 1.809}, "Hirshfeld_charge_e": -0.08, "Hirshfeld_spin": 0.28}, {"part": "Cl", "count": 1, "distances_Å": {"Ir–Cl": 2.098}, "Hirshfeld_charge_e": 0.3, "Hirshfeld_spin": 0.5}], "angles_degrees": {"Cl–Ir–F": [100], "F–Ir–F": [160]}, "zero_point_energy_eV": 0.159, "harmonic_wavenumbers_cm⁻¹": "150 185 201 493 762 774", "atoms_Å": "Ir 0.000 0.000 0.000; F -0.614 -0.703 -1.550; F 0.037 0.553 1.722; Cl 1.952 0.505 -0.580"}}, {"species": "IrF2Cl⁻", "spin": "doublet", "⟨S²⟩_in_ωB97M-V": 0.76, "spins_relaxed": ["doublet", "quartet"], "electronic_energies_of_other_low_spins_over_this_one_eV": {"quartet": {"ωB97M-V": 0.07, "PBE0-D3(BJ)": 0.0, "r²SCAN-D4": -0.1, "B2GP-PLYP-D3(BJ)": 0.04}}, "starts_relaxed": {"by the learned potential": 38, "by DFT": 18}, "in_ωB97X-D3(BJ)": {"parts": [{"part": "Ir", "count": 1, "Hirshfeld_charge_e": 0.06, "Hirshfeld_spin": 0.86}, {"part": "F", "count": 2, "distances_Å": {"Ir–F": 1.94}, "Hirshfeld_charge_e": -0.36, "Hirshfeld_spin": 0.07}, {"part": "Cl", "count": 1, "distances_Å": {"Ir–Cl": 2.247}, "Hirshfeld_charge_e": -0.33, "Hirshfeld_spin": -0.01}], "angles_degrees": {"Cl–Ir–F": [94], "F–Ir–F": [172]}, "zero_point_energy_eV": 0.122, "harmonic_wavenumbers_cm⁻¹": "96 144 220 383 551 577", "atoms_Å": "Ir 0.000 0.000 0.000; F -0.396 -0.825 -1.710; F 0.142 0.731 1.791; Cl 2.009 0.766 -0.653"}}], "notes_on_the_results": {"doubts": ["The doublet of IrF2Cl⁺ lies too close to its quartet to be sure of its spin.", "The methods disagree on the spin of IrF2Cl⁻: the quartet is lower in r²SCAN-D4, by up to 0.10 eV. The relaxed IrF2Cl⁻ is taken as the doublet in every method."]}, "run_times": ["search over shapes, conformers and spins, with the learned potential OrbMol-v2, 2 runs (3 to 4 atoms): 12 to 20 s each on 4 vCPUs (AMD EPYC).", "ωB97X-D3(BJ) relaxations of a neutral species, with its vibrations, and its single points in four functionals and with spin–orbit coupling, and its ions at that structure, its Hartree–Fock orbitals and its dipole in small fields, in PySCF, 5 runs (1 to 4 atoms): 14 to 1,879 s each on 4 vCPUs (AMD EPYC, Intel Xeon).", "CCSD(T) in a quadruple-zeta basis, in PySCF, 6 runs (4 atoms): 465 to 995 s each on 16 vCPUs (AMD EPYC, Intel Xeon).", "search over the ions' shapes, conformers and spins, with the learned potential OrbMol-v2, 3 runs (3 to 4 atoms): 19 to 40 s each on 4 vCPUs (AMD EPYC).", "ωB97X-D3(BJ) relaxations of a cation, with its vibrations, and its single points in four functionals and with spin–orbit coupling, in PySCF, 5 runs (1 to 4 atoms): 10 to 1,497 s each on 4 vCPUs (AMD EPYC).", "ωB97X-D3(BJ) relaxations of an anion, with its vibrations, and its single points in four functionals and with spin–orbit coupling, in PySCF, 5 runs (1 to 4 atoms): 13 to 1,151 s each on 4 vCPUs (AMD EPYC).", "CCSD(T) in a quadruple-zeta basis, in PySCF, 12 runs (3 atoms): 171 to 709 s each on 8 vCPUs (AMD EPYC).", "CCSD(T) in a quadruple-zeta basis, in PySCF, 6 runs (1 atoms): 6 to 10 s each on 4 vCPUs (AMD EPYC)."]}